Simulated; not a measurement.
{"formula": "MnPd12In3", "space_group": "P4/mmm", "property": "magnetic ground state among collinear orders", "method": {"name": "r²SCAN", "program": "dft", "known_error": "On metals of V to Ni other than oxides and halides in our tests, it told rightly whether a magnet has a net moment or is an antiferromagnet in 82 of 96, made strong magnets' net moments 14% too large on average, and gave moments to 13 of 22 that have no magnetic order. Its competing phases and elements may have used any of our builds. Put on one zero, their energies agreed within 0.13 meV per atom in nine of ten, but about one magnetic run in fifty ended in another state."}, "notes": ["The moments are spins alone, and a site's is that within a sphere whose radius is about 0.4 of its atom's shortest bond.", "A label such as Pd1 counts that element's sites, in the structure's order.", "Plain r²SCAN's moments in the antiferromagnetic metals that we tested were about right where the measured ones are large, but 1 to 2 μB too high where those are about 2 μB or less. Plain r²SCAN also gives moments, small or large, to many metals that have no magnetic order."], "caution": "Some of these results are doubtful; see the notes after them.", "values": {"magnetic_order": "antiferromagnetic", "kind_of_order_is_decided_in_this_method": false, "net_moment_μB_per_formula_unit": 0.0, "site_moments_μB": {"Mn": [4.13, -4.13], "Pd1": [0.19, -0.19], "Pd4": [0.1, -0.1]}, "list_of_orders": [{"order": "the ground state's order (spins opposed in none of the Mn–Mn pairs at 3.99 Å and all at 15.77 Å)", "energy_meV_per_magnetic_atom": -0.5}, {"order": "parallel spins", "energy_meV_per_magnetic_atom": 0}, {"order": "spins opposed in 1/4 of the Mn–Mn pairs at 3.99 Å and none at 15.77 Å", "energy_meV_per_magnetic_atom": 31}, {"order": "spins opposed in half of the Mn–Mn pairs at 3.99 Å and all at 15.77 Å", "energy_meV_per_magnetic_atom": 60}, {"order": "spins opposed in all of the Mn–Mn pairs at 3.99 Å and none at 15.77 Å", "energy_meV_per_magnetic_atom": 98}]}, "structure": {"cell": {"a": 3.989, "c": 15.773}, "sites": [["Mn", "1a", 0, 0, 0], ["Pd", "1c", 0.5, 0.5, 0], ["Pd", "1d", 0.5, 0.5, 0.5], ["Pd", "2h", 0.5, 0.5, 0.2451], ["Pd", "4i", 0, 0.5, 0.1194], ["Pd", "4i", 0, 0.5, 0.3727], ["In", "1b", 0, 0, 0.5], ["In", "2g", 0, 0, 0.2469]], "relaxed_in": "r²SCAN", "starting_structure": "a calculated one from the Alexandria database"}, "ground_state": {"method": "r²SCAN", "program": "dft", "energy_above_hull_meV_per_atom": 24}, "notes_on_the_results": {"notes": ["By their coarse meshes of k-points, the list's energies can be several meV off.", "The magnetic order is undecided, since the lowest states are too close to rank with confidence. One of them has a net moment of 4.5 μB per formula unit, and the values are for another. Spins are parallel out to 14.38 Å, and opposed in all of the Mn–Mn pairs at 15.77 Å and in none at 15.96 Å. The spins form alternating (001) layers, 15.8 Å apart.", "This is the lowest state found from seven collinear starts. The list's distances and energies, per Mn, are from rougher runs with fewer k-points, on the structure relaxed from parallel spins. With the full k-points, and relaxed only where that promised a gain, this state lies 2.0 meV per Mn below parallel spins. Relaxing this order promised next to no gain, so its structure is the one to which the parallel start relaxed. The list leaves out further states, from +62 up."]}}